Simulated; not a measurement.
{"formula": "Cu2FeZr3S8", "space_group": "R-3m", "property": "orbital make-up of the electronic states", "method": {"name": "r²SCAN, with Löwdin's projections of the states", "program": "our DFT code", "known_error": "In our tests on 61 crystals, our DFT code and VASP agreed within 0.05 eV on a centre and 1 point on a share nine times in ten, but another choice of orbitals often changes a share by 10 to 60% of itself, and typically moves a centre by 0.1 eV, or by 0.3 for an early metal's d and 0.7 for a metal's p."}, "notes": ["Our DFT code projects the states on free atoms' orbitals, made orthogonal by Löwdin's method, and our own script averages over energy, so counts and shares are approximate.", "A shell's centre is the mean energy of the middle 80% of its filled states, over all its element's atoms, and its marks are the means around their 10% and 90% points. Its count includes its share of the bonds, so a formally empty shell has one too.", "Energies are from the valence-band top, and states are counted down to −12 eV, or −17 for Zr 4d and S 3p. A shell may have gaps between its marks, so its centre is a mean and needn't be a level. Weight in a distant band can pull a mark far out, and the centre too.", "The shares of the highest filled and the lowest empty state are means over any states that are degenerate with them. Those within 0.3 eV can differ, since a flatter band nearby can outweigh that state.", "The rest of the states lies in shells that aren't named, such as most elements' outer s, or in no orbital, as between the atoms. Most metals' empty p shells aren't projected on, so their neighbours' counts and shares take in part of that weight.", "The remaining notes are on the crystal's structure and ground state.", "r²SCAN's large moments can open a gap in a chalcogenide or pnictide of Fe, Co or Ni that is really a metal, as FeSe is, though a real gap may also be over twice as wide.", "r²SCAN can choose the wrong magnetic order, or give one to a crystal that really has none."], "structure": {"cell": {"a": 7.365, "c": 17.657}, "sites": [["Cu", "6c", 0, 0, 0.3803], ["Fe", "3a", 0, 0, 0], ["Zr", "9d", 0.5, 0, 0.5], ["S", "6c", 0, 0, 0.2496], ["S", "18h", 0.1612, 0.8388, 0.0829]], "relaxed_in": "r²SCAN", "starting_structure": "a calculated one from the Materials Project"}, "values": {"filled_shells": {"Cu 3d": {"electrons_per_atom": 9.7, "centre_eV": -2.2, "lower_mark_eV": -4.2, "upper_mark_eV": -1.2}, "Fe 3d": {"electrons_per_atom": 6.3, "centre_eV": -3.48, "lower_mark_eV": -5.2, "upper_mark_eV": -0.5}, "Zr 4d": {"electrons_per_atom": 2.6, "centre_eV": null, "lower_mark_eV": null, "upper_mark_eV": -1.4}, "S 3p": {"electrons_per_atom": 4.7, "centre_eV": -3.85, "lower_mark_eV": -5.6, "upper_mark_eV": -1.6}}, "shares_within_0.3_eV_of_the_valence_band_top_percent": {"Fe 3d": 68, "S 3p": 12, "Zr 4d": 9, "Cu 3d": 5, "the rest": 6}, "shares_within_0.3_eV_of_the_conduction_band_bottom_percent": {"Zr 4d": 56, "Fe 3d": 21, "S 3p": 13, "Cu 3d": 3, "the rest": 7}, "shares_of_the_highest_filled_state_percent": {"Fe 3d": 76, "S 3p": 13, "Cu 3d": 5, "Zr 4d": 3, "the rest": 3}, "shares_of_the_lowest_empty_state_percent": {"Zr 4d": 57, "S 3p": 20, "Fe 3d": 13, "Cu 3d": 6, "the rest": 4}}, "ground_state": {"method": "r²SCAN", "program": "our DFT code", "energy_above_hull_meV_per_atom": 14, "magnetic_order": "antiferromagnetic"}, "notes_on_the_results": {"notes": ["Part of Zr 4d lies far down, among the s bands, which pull its lower mark down to −11.0 eV, and can pull its centre too, which comes out at −4.36 eV, so neither is given as a value."]}, "run_times": {"this_property": ["Our DFT code, r²SCAN single point with density of states (28 atoms, 6×6×6 k-mesh, 9×9×9 k-mesh for the density of states, spin-polarised): 3.1 min on 16 vCPUs (AMD EPYC)."]}}